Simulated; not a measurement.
{"material": "amorphous B₅₅C₄₅ at 2.778 g/cm³", "family": "covalent amorphous films", "design": {"base": "B", "second": "C", "second_percent": 45, "third": null, "third_percent": 0, "fourth": null, "fourth_percent": 0, "packing": 97}, "nominal_atomic_percent": {"B": 55.0, "C": 45.0}, "method": "One cell of this glass, which learned potentials quenched from the melt and DFT then relaxed. One cell's values scatter about the glass's. Springs hindered gas molecules from forming while it was hot, and where there is Si they also hinder any O from bonding to C or H. The density is an input. So fast a quench leaves far more dangling bonds than a real film has, and the composition may really crystallise or unmix. VASP then calculated the cells in r²SCAN+rVV10 at one k-point, without spin. A cell counts as relaxed if no force is over 0.15 eV/Å. A learned potential proposes how the ions follow a strain or a field, and directions in which it slides are pinned. That can leave one cell's modulus a fifth too high. The moduli are Voigt's averages, an upper bound. Neighbours are counted within 0.4 Å of the sum of their covalent radii but not across four-membered rings, and their means are over the atoms other than hydrogen. The mean bond length averages each kind of bond's median, and leaves out bonds to hydrogen. The formation energy is from the elements' crystals and molecules, whose runs had their own cutoff and k-meshes, with no correction. The electrons' responses are plain r²SCAN's. The spectrum is of independent electrons on a finer mesh, with the empty bands raised by HSE06's shift. The index is at 633 nm, from ε∞ in a finite field, with that spectrum's dispersion. A defect's absorption can pull a cell's index below √ε∞.", "check_against_measurements": {"summary": "Against measurements on deposited films, at their measured densities, this method's mean error, and its root-mean-square error in a change, were: Young's modulus 15% high and 31% (9 cases, and 4 with no value); index 31% high and 76% (10 cases, and 7 with no value); dielectric constant κ 4% low and 23% (13 cases, and 1 with no value). Over amorphous materials of all sorts, they were 1% high and 2% for 50 bond lengths, and 1% high and 13% for 53 coordination numbers. The index did no better than predicting no change. No formation energy or thermal conductivity was compared.", "properties": {"Young's modulus": {"bar": "missed, with an error in a change of 31%, against a bar of 22% and 143% for predicting no change", "least_change_taken_as_resolved": "37%"}, "dielectric constant κ": {"bar": "missed, with an error in a change of 23%, against a bar of 15% and 40% for predicting no change", "least_change_taken_as_resolved": "27%"}, "mean bond length": {"bar": "missed, with an error in a change of 2.7% among films, against a bar of 2% and 22% for predicting no change", "least_change_taken_as_resolved": "4%"}, "mean coordination number": {"bar": "missed, with an error in a change of 13% (15% among films), against a bar of 10% and 69% for predicting no change", "least_change_taken_as_resolved": "17%"}}, "failed": {"refractive index": "an error in a change of 76%, against a bar of 3.5% and 18% for predicting no change"}}, "atoms_in_the_cell": {"B": 54, "C": 44}, "density_g_per_cm3": 2.778, "youngs_modulus_gpa": 440.786, "mean_coordination": 4.367, "mean_bond_length_angstrom": 1.64, "formation_energy_ev_per_atom": 0.375, "pressure_gpa": 12.381, "static_dielectric_constant": 13.572, "refractive_index": 3.422, "bulk_modulus_gpa": 268.341, "shear_modulus_gpa": 179.732, "electronic_dielectric_constant": 11.1, "hse06_gap_between_levels_at_gamma_ev": 1.439, "failures": [], "structure_from_the_learned_potential": {"cubic_cell_side_angstrom": 8.728, "positions_angstrom": {"B": [[1.48, 4.965, 3.817], [2.74, 0.614, 2.775], [3.283, 3.258, 6.115], [5.393, 1.67, 0.958], [1.677, 1.639, 4.606], [6.253, 5.323, 8.465], [4.167, 3.855, 0.183], [4.028, 7.95, 1.262], [5.094, 7.377, 0.034], [4.63, 0.336, 7.522], [1.174, 7.291, 1.933], [8.047, 1.006, 3.955], [1.041, 2.121, 7.901], [3.352, 1.364, 0.292], [5.352, 5.269, 3.957], [8.341, 3.669, 1.438], [0.066, 7.829, 0.604], [0.506, 1.057, 1.457], [1.458, 3.056, 2.741], [3.989, 5.374, 7.03], [6.991, 2.167, 3.107], [8.368, 8.235, 5.354], [7.505, 1.41, 8.443], [1.785, 8.248, 8.525], [8.282, 2.438, 6.005], [3.934, 2.816, 4.197], [2.357, 6.188, 2.86], [5.398, 1.866, 3.948], [2.087, 3.519, 1.145], [0.733, 0.14, 3.834], [8.258, 5.573, 6.541], [2.326, 7.984, 4.657], [7.913, 4.874, 8.387], [3.874, 1.613, 5.488], [3.313, 3.256, 2.507], [6.827, 3.73, 8.007], [5.918, 6.289, 6.643], [7.565, 7.947, 8.093], [5.476, 2.728, 7.261], [5.585, 4.482, 6.916], [6.851, 3.604, 5.792], [2.725, 0.166, 6.825], [5.712, 4.213, 2.211], [5.279, 6.248, 1.463], [7.825, 4.249, 3.666], [1.234, 5.067, 8.059], [0.431, 6.436, 3.348], [7.099, 0.438, 2.376], [6.916, 1.98, 4.889], [6.672, 7.654, 3.461], [1.322, 6.338, 5.727], [5.324, 0.033, 3.159], [8.492, 6.424, 1.571], [5.831, 8.175, 5.125]], "C": [[7.154, 3.592, 2.417], [5.769, 1.37, 2.467], [7.148, 7.416, 4.976], [5.825, 0.966, 5.339], [3.912, 8.251, 2.831], [2.186, 1.001, 8.11], [3.882, 7.795, 6.91], [3.798, 6.729, 7.947], [6.77, 4.833, 4.738], [1.36, 0.082, 2.333], [1.005, 3.685, 7.325], [4.171, 3.789, 7.342], [0.795, 6.321, 7.158], [1.72, 4.996, 0.748], [1.761, 3.645, 6.015], [0.148, 5.057, 0.863], [7.522, 6.439, 2.712], [3.284, 7.145, 3.72], [7.155, 6.043, 5.565], [6.101, 6.225, 2.776], [8.465, 8.684, 6.889], [6.383, 6.944, 8.037], [2.32, 6.213, 1.329], [6.328, 2.394, 8.603], [0.495, 7.663, 7.763], [2.62, 2.08, 3.367], [3.37, 5.502, 5.581], [0.747, 2.596, 1.27], [8.483, 1.435, 7.227], [0.824, 2.85, 5.11], [0.548, 3.688, 3.879], [2.888, 7.19, 0.37], [0.826, 7.427, 4.634], [3.51, 2.754, 0.993], [4.796, 7.26, 5.799], [7.835, 0.367, 0.884], [4.533, 3.967, 3.285], [5.063, 1.409, 6.522], [5.138, 4.861, 0.87], [2.105, 4.967, 5.25], [4.159, 6.35, 4.741], [8.216, 4.023, 6.961], [2.609, 0.641, 5.388], [4.655, 0.43, 0.326]]}}, "structure_relaxed_by_dft": {"cubic_cell_side_angstrom": 8.728, "positions_angstrom": {"B": [[1.511, 4.861, 3.762], [2.724, 0.593, 2.746], [3.234, 3.113, 6.238], [5.445, 1.701, 0.948], [1.815, 1.708, 4.703], [6.144, 5.146, 8.464], [4.054, 3.878, 0.156], [4.161, 7.971, 1.158], [5.157, 6.602, 0.104], [4.755, 0.329, 7.587], [1.109, 7.296, 1.95], [7.954, 0.936, 3.827], [1.048, 2.112, 7.827], [3.401, 1.45, 0.277], [5.57, 4.858, 3.874], [8.356, 3.699, 1.409], [0.011, 7.764, 0.703], [0.496, 1.132, 1.49], [1.513, 3.089, 2.759], [3.951, 5.397, 6.951], [7.019, 2.231, 3.044], [8.424, 8.041, 5.519], [7.496, 1.43, 8.423], [1.921, 8.297, 8.463], [8.278, 2.281, 5.918], [3.785, 2.656, 4.289], [2.331, 6.235, 2.797], [5.423, 2.226, 3.84], [2.037, 3.594, 1.151], [0.632, 0.003, 3.72], [8.27, 5.629, 6.522], [2.37, 7.956, 4.691], [7.777, 5.16, 8.432], [3.937, 1.523, 5.507], [3.349, 3.239, 2.524], [6.89, 3.756, 7.987], [5.901, 6.276, 6.474], [7.573, 7.874, 8.129], [5.513, 2.745, 7.236], [5.553, 4.483, 6.914], [6.923, 3.618, 5.844], [2.825, 0.195, 6.861], [5.901, 4.497, 2.043], [4.936, 6.308, 1.717], [7.847, 4.139, 3.614], [1.312, 5.063, 8.008], [0.661, 6.409, 3.361], [7.123, 0.622, 2.307], [6.894, 2.012, 4.849], [6.874, 8.031, 3.482], [1.447, 6.316, 5.768], [5.288, 0.081, 3.178], [8.35, 6.36, 1.921], [5.775, 8.251, 4.917]], "C": [[7.164, 3.621, 2.316], [5.728, 1.447, 2.463], [7.164, 7.462, 4.955], [5.825, 1.007, 5.349], [3.933, 8.253, 2.772], [2.238, 1.078, 8.077], [4.037, 7.846, 6.978], [3.87, 6.696, 7.936], [6.87, 4.734, 4.713], [1.342, 0.09, 2.319], [0.966, 3.69, 7.334], [4.125, 3.793, 7.323], [0.852, 6.326, 7.191], [1.633, 5.061, 0.723], [1.749, 3.602, 6.022], [0.021, 5.126, 0.928], [7.07, 6.719, 2.691], [3.27, 7.177, 3.62], [7.163, 6.027, 5.485], [5.854, 5.941, 2.836], [8.468, 8.602, 6.984], [6.541, 6.688, 7.963], [2.281, 6.271, 1.264], [6.36, 2.438, 8.583], [0.571, 7.649, 7.877], [2.61, 2.041, 3.367], [3.212, 5.634, 5.61], [0.754, 2.642, 1.328], [8.499, 1.398, 7.218], [0.806, 2.791, 5.108], [0.539, 3.636, 3.871], [2.946, 7.225, 0.322], [0.871, 7.39, 4.651], [3.442, 2.823, 1.008], [4.8, 7.33, 5.727], [7.848, 0.397, 0.868], [4.551, 3.741, 3.528], [5.139, 1.413, 6.56], [4.981, 4.946, 0.827], [2.048, 4.899, 5.221], [3.8, 6.668, 4.878], [8.193, 4.109, 7.004], [2.632, 0.58, 5.405], [4.665, 0.522, 0.357]]}}, "run_times": ["melt and quenches on learned NEPs in LAMMPS, and an anneal on PET-MAD-S 1.6, 6 runs (98 to 102 atoms): 4,090 to 6,763 s each on 4 vCPUs (AMD EPYC, Intel Xeon).", "r²SCAN+rVV10 relaxation in VASP, 6 runs (98 to 102 atoms): 329 to 1,590 s each on 16 vCPUs (AMD EPYC, Intel Xeon).", "r²SCAN response to a field in VASP, with no result: 36 s on 16 vCPUs (AMD EPYC).", "r²SCAN+rVV10 elastic constants in VASP, 5 runs (98 to 102 atoms): 504 to 1,342 s each on 16 vCPUs (AMD EPYC, Intel Xeon).", "HSE06 levels in VASP, 4 runs (98 to 102 atoms): 45 to 58 s each on 16 vCPUs (AMD EPYC, Intel Xeon).", "r²SCAN optical spectrum in VASP, 4 runs (98 to 102 atoms): 152 to 211 s each on 16 vCPUs (AMD EPYC, Intel Xeon).", "r²SCAN response to a field in VASP, 3 runs (98 to 102 atoms): 507 to 739 s each on 16 vCPUs (AMD EPYC, Intel Xeon).", "r²SCAN+rVV10 force constants in VASP, 3 runs (98 to 102 atoms): 452 to 583 s each on 16 vCPUs (AMD EPYC, Intel Xeon).", "r²SCAN+rVV10 elastic constants in VASP, with no result: 362 s on 16 vCPUs (AMD EPYC)."]}